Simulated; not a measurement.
{"formula": "Ca4Al6WO16", "space_group": "I-43m", "property": "relaxed structure and ground state", "method": {"name": "rVV10", "program": "VASP 6.6.1", "in_general": "The crystal is relaxed with density functional theory in VASP, a plane-wave PAW code, using rVV10, a nonlocal van der Waals functional, with spin. DFT starts from a learned potential's guess (PET-MAD or PET-OMat) where that lies near the starting structure, and from the starting structure too where the guess goes far. A few collinear magnetic orders are tried wherever a moment survives, and the relaxation keeps the starting symmetry unless such an order lowers it. All this is at 0 K, for perfectly ordered crystals, without zero-point energy, spin–orbit coupling or a Hubbard U. VASP gives the energies, forces and stresses, and our own optimiser moves the atoms and the cell, with the stress corrected for the finite cutoff."}, "structure": {"cell": {"a": 9.432}, "sites": [["Ca", "8c", 0.2505, 0.2505, 0.2505], ["Al", "12d", 0.25, 0.5, 0], ["W", "2a", 0, 0, 0], ["O", "8c", 0.1103, 0.1103, 0.1103], ["O", "24g", 0.153, 0.153, 0.5465]], "relaxed_in": "rVV10", "starting_structure": "a calculated one from the Materials Project", "before_relaxation": {"space_group": "I-43m", "cell": {"a": 9.46}, "sites": [["Ca", "8c", 0.249, 0.249, 0.249], ["Al", "12d", 0.25, 0.5, 0], ["W", "2a", 0, 0, 0], ["O", "8c", 0.1104, 0.1104, 0.1104], ["O", "24g", 0.1534, 0.1534, 0.5437]]}}, "values": {"volume_Å3_per_atom": 15.54, "density_g_per_cm3": 3.02, "formation_energy_eV_per_atom": -3.113, "band_gap_eV": 3.61, "least_direct_gap_eV": 3.61, "magnetic_order": "none"}, "notes_on_the_results": {"notes": ["Relaxed Ca₄Al₆WO₁₆: space group I-43m, 27 atoms in the primitive cell, 15.54 Å³ per atom, 3.02 g/cm³", "Neighbours: Ca has 7 O (1 at 2.29, 3 at 2.31 and 3 at 3.08 Å). Al has 4 O at 1.76 Å [AlO₄ tetrahedron, angles 106 to 118°]. W has 4 O at 1.80 Å [WO₄ tetrahedron]. O1 has 1 W at 1.80 Å and 1 Ca at 2.29 Å. O2 has 2 Al at 1.76 Å (142° apart) and 2 Ca at 2.31 and 3.08 Å. The shortest Ca–Al distance is 3.33 Å and Al–Al 3.33 Å.", "Formation energy: −3.113 eV per atom, from fcc Ca (space group Fm-3m), fcc Al (space group Fm-3m), bcc W (space group Im-3m) and O₂ molecules.", "Magnetism: no moments survive from a start with parallel spins.", "Band gap (rVV10): 3.61 eV, direct, at Γ."]}, "run_times": {"this_calculation": ["The learned potential PET-MAD, first guess at the structure, which DFT may not use (27 atoms): 17 s on 4 vCPUs (AMD EPYC).", "VASP, rVV10 single point, 2 runs (27 atoms): 2.0 min (4×4×4 k-mesh) and 4.3 min (3×3×3 k-mesh, spin-polarised, light settings) on 32 vCPUs (AMD EPYC).", "The learned potential PET-OMat, finite-difference Hessian to precondition DFT's relaxation (27 atoms): 12 s on 4 vCPUs (AMD EPYC).", "VASP, rVV10 relaxation (27 atoms, 3×3×3 k-mesh, 5 steps): 4.3 min on 32 vCPUs (AMD EPYC).", "VASP, rVV10 single point with band energies (27 atoms, 3×3×3 k-mesh, bands at 24 k-points): 3.6 min on 32 vCPUs (AMD EPYC).", "Together these used 7.6 vCPU-hours."]}}